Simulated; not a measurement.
{"guest": "Sb", "face": "Al(111)", "about": "Sb in place of Al, from the face inwards. That bears on whether it gathers at the face of a growing film of Al, or is buried in it.", "method": "Plane-wave PAW DFT in VASP 6.6.1, with its usual datasets at 450 eV. rev-vdW-DF2 made the structures, from the proposals of the learned potential PET-MAD. RPBE, BEEF-vdW and r²SCAN+rVV10 are single points on those, with all lengths scaled to each one's own lattice. The face is an ideal one, in a small cell with no other defect, and energies are electronic unless they say otherwise. The slab is Al42, 11.7 Å thick with its lowest 14 atoms held, in a cell of 0.49 nm² by 25.2 Å. Its k-mesh is 3×3 for structures and 7×7 for energies, which are extrapolated from a Gaussian smearing of 0.2 eV, and have a dipole correction. The slab's runs have no spin, and each state was tested for a magnet from one start in rev-vdW-DF2. Against rev-vdW-DF2's, lengths are +0.6% in RPBE, -0.4% in BEEF-vdW, -1.3% in r²SCAN+rVV10. The guest is counted from SbH3 less 3/2 H2, in the gas, and the atom that it replaces from solid Al.", "search": "One Al atom was replaced in each of 3 of its planes. At each site, PET-MAD relaxed 32 starts up to 1.5 Å off the site, and DFT the lowest one or two that stayed within 2.4 Å of it and left the other atoms on theirs. Any structure in which whole planes of the film had slid was set aside, even if lower, since these values are for the unfaulted film. The guest may be lower between the atoms, on top of the face, or where a neighbour has filled the site, none of which is sought here, and nor is any barrier.", "known_errors": ["Our check against measurements, mostly quoted ones, had only lone atoms in pure metals, with no halogen and only two on a lattice site. It added the interstitials' zero-point energies. For the deepest H's energy against the enthalpy of solution in the bulk, in 14 cases (H), rev-vdW-DF2 was off by a mean 0.11 eV (24% of their mean size), and by 21% in the changes between them, which met our mark. The first figure is 42% in RPBE, 52% in BEEF-vdW and 23% in r²SCAN+rVV10. For the face's state against the deepest, beside the enthalpy of segregation, in 15 cases (C, S, Si and H), rev-vdW-DF2 was off by a mean 0.29 eV (23% of their mean size), and by 56% in the changes between them, which missed our mark. The first figure is 25% in RPBE, 25% in BEEF-vdW and 30% in r²SCAN+rVV10. Those on a lattice site were off by 0.70 eV (50%) and 0.75 eV (79%), against measurements that we had marked beforehand as weak.", "In random samples, the differences between a case's states and tops moved by a mean 0.01 eV (1% of their mean size) and at most 0.10 eV, in 174 cases, with two more k-points each way in rev-vdW-DF2. Lone atoms' formation energies then moved by a mean 0.01 eV (1% of their mean size) and at most 0.14 eV, in 171 cases. The Bader charges' grid wasn't tested.", "Our DFT code, a second code with its own datasets, differed on the energies between states and tops by a mean 0.02 eV (1% of their mean size) and at most 0.14 eV, in 122 cases, and in r²SCAN+rVV10 by a mean 0.02 eV (1% of their mean size) and at most 0.15 eV, in 122 cases. It didn't repeat the formation energies.", "On lattice sites, a larger slab moved those differences in rev-vdW-DF2 by a mean 0.11 eV (13% of their mean size) and at most 0.53 eV, in 18 cases, and the formation energies by a mean 0.09 eV (5% of their mean size) and at most 0.59 eV, in 20 cases.", "Between the atoms, a larger slab moved those differences in rev-vdW-DF2 by a mean 0.08 eV (4% of their mean size) and at most 0.37 eV, in 9 cases, and the formation energies by a mean 0.05 eV (4% of their mean size) and at most 0.20 eV, in 9 cases.", "With three times the starts, on the same potential, 1 of 119 states and 1 of 15 tops were new or over 0.05 eV lower."], "sites": [{"site_under_the_outermost_atoms_Å": 0.0, "the_guest_lies": "in the site", "formation_energy_eV": {"rev-vdW-DF2": -1.44, "RPBE": -0.98, "BEEF-vdW": -1.28, "r²SCAN+rVV10": -1.28, "range": "0.46 eV, 37% of their mean size", "signs": "agree"}, "energy_over_that_at_4.7_Å_eV": {"rev-vdW-DF2": -0.97, "RPBE": -1.06, "BEEF-vdW": -1.14, "r²SCAN+rVV10": -1.18, "range": "0.21 eV, 19% of their mean size", "signs": "agree"}, "in_rev-vdW-DF2": {"move_off_the_site_Å": 0.67, "height_over_the_clean_face's_outermost_atoms_Å": 0.67, "nearest_neighbours_Å": {"Al": [2.98, 2.98, 2.98, 3.0, 3.0, 3.0, 3.49, 3.49, 3.49]}, "bader_charge_e": -0.71, "largest_move_of_a_film_atom_Å": 0.08, "it_and_its_neighbours_Å": "Sb 0.00 0.00 0.67; Al -2.18 1.88 -0.08; Al -0.54 -2.83 -0.08; Al 2.72 0.95 -0.09; Al -2.75 -0.93 -0.06; Al 2.18 -1.92 -0.06; Al 0.58 2.85 -0.07; Al -1.60 0.30 -2.42; Al 0.55 -1.53 -2.42; Al 1.06 1.24 -2.42"}}, {"site_under_the_outermost_atoms_Å": 2.4, "the_guest_lies": "in the site", "formation_energy_eV": {"rev-vdW-DF2": -0.56, "RPBE": -0.02, "BEEF-vdW": -0.24, "r²SCAN+rVV10": -0.18, "range": "0.54 eV, 216% of their mean size", "signs": "too near zero to tell"}, "energy_over_that_at_4.7_Å_eV": {"rev-vdW-DF2": -0.1, "RPBE": -0.09, "BEEF-vdW": -0.09, "r²SCAN+rVV10": -0.08, "range": "0.02 eV, of values near zero", "signs": "agree"}, "in_rev-vdW-DF2": {"move_off_the_site_Å": 0.07, "height_over_the_clean_face's_outermost_atoms_Å": -2.32, "nearest_neighbours_Å": {"Al": [2.92, 2.92, 2.92, 2.92, 2.92, 2.92, 2.99, 2.99, 2.99, 3.01, 3.01, 3.01]}, "bader_charge_e": -1.16, "largest_move_of_a_film_atom_Å": 0.18, "it_and_its_neighbours_Å": "Sb 0.00 0.00 -2.32; Al 2.20 -1.92 -2.37; Al -0.57 -2.86 -2.39; Al 2.77 0.94 -2.39; Al 0.56 2.87 -2.37; Al -2.20 1.93 -2.40; Al -2.77 -0.94 -2.37; Al 1.10 1.28 -4.79; Al -1.67 0.31 -4.79; Al 0.56 -1.60 -4.79; Al -0.57 1.60 0.16; Al 1.67 -0.32 0.16; Al -1.11 -1.30 0.16"}}, {"site_under_the_outermost_atoms_Å": 4.7, "the_guest_lies": "in the site", "formation_energy_eV": {"rev-vdW-DF2": -0.46, "RPBE": 0.08, "BEEF-vdW": -0.14, "r²SCAN+rVV10": -0.1, "range": "0.54 eV, 277% of their mean size", "signs": "differ"}, "in_rev-vdW-DF2": {"move_off_the_site_Å": 0.1, "height_over_the_clean_face's_outermost_atoms_Å": -4.6, "nearest_neighbours_Å": {"Al": [2.92, 2.92, 2.92, 2.93, 2.93, 2.93, 2.93, 2.93, 2.93, 3.06, 3.06, 3.06]}, "bader_charge_e": -1.18, "largest_move_of_a_film_atom_Å": 0.16, "it_and_its_neighbours_Å": "Sb 0.00 0.00 -4.60; Al -0.59 1.65 -2.27; Al 1.72 -0.32 -2.27; Al -1.14 -1.33 -2.27; Al 0.57 2.87 -4.68; Al -2.77 -0.94 -4.68; Al 2.20 -1.93 -4.68; Al -0.57 -2.88 -4.69; Al -2.21 1.93 -4.69; Al 2.78 0.94 -4.69; Al 1.10 1.28 -7.15; Al -1.66 0.31 -7.15; Al 0.55 -1.60 -7.15"}}], "run_times": ["rev-vdW-DF2 single points on a crystal at several volumes in VASP (1 atoms): 364 s on 16 vCPUs (AMD EPYC).", "RPBE single points on a crystal at several volumes in VASP (1 atoms): 19 s on 16 vCPUs (AMD EPYC).", "BEEF-vdW single points on a crystal at several volumes in VASP (1 atoms): 347 s on 16 vCPUs (AMD EPYC).", "r²SCAN+rVV10 single points on a crystal at several volumes in VASP (1 atoms): 100 s on 16 vCPUs (AMD EPYC).", "a search with the learned potential PET-MAD, 4 runs (42 atoms): 40 to 140 s each on 16 vCPUs (AMD EPYC, Intel Xeon).", "rev-vdW-DF2 relaxation of a slab in VASP, with the learned potential PET-MAD choosing the steps, 5 runs (42 atoms): 192 to 358 s each on 16 vCPUs (AMD EPYC).", "rev-vdW-DF2 single point on a slab in VASP, with Bader's charges by critic2, 4 runs (42 atoms): 226 to 492 s each on 16 vCPUs (AMD EPYC, Intel Xeon).", "RPBE, BEEF-vdW and r²SCAN+rVV10 single points on a slab in VASP, 4 runs (42 atoms): 857 to 1,180 s each on 16 vCPUs (AMD EPYC).", "rev-vdW-DF2 test for spin in VASP, 4 runs (42 atoms): 393 to 428 s each on 16 vCPUs (AMD EPYC).", "rev-vdW-DF2 relaxation of a molecule, and its single points in four functionals, in VASP, 2 runs (2 to 4 atoms): 132 to 213 s each on 16 vCPUs (AMD EPYC)."]}